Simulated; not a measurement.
{"formula": "Ce2O3", "space_group": "P-3m1", "property": "relaxed structure and ground state", "method": {"name": "vdW-DF3-opt2", "program": "VASP 6.6.1", "in_general": "The crystal is relaxed with density functional theory in VASP, a plane-wave PAW code, using vdW-DF3-opt2, a nonlocal van der Waals functional, with spin. DFT starts from a learned potential's guess (PET-MAD or PET-OMat) where that lies near the starting structure, and from the starting structure too where the guess goes far. A few collinear magnetic orders are tried wherever a moment survives, and the relaxation keeps the starting symmetry unless such an order lowers it. All this is at 0 K, for perfectly ordered crystals, without zero-point energy, spin–orbit coupling or a Hubbard U. VASP gives the energies, forces and stresses, and our own optimiser moves the atoms and the cell, with the stress corrected for the finite cutoff.", "caveats": ["A partly filled f shell can have several states, which VASP didn't search, so this one may not be the lowest. We haven't tested this functional against measurements on such crystals.", "The ground state's runs didn't search the filling of the open d or f shell, so a state of lower energy, perhaps with a gap, may have been missed.", "A structure of 1926 has it in P321. This is the accepted one, in P-3m1."]}, "notes": ["Ce's 4f electrons are in the valence. Functionals often place such levels poorly, and we haven't tested vdW-DF3-opt2 on them.", "A partly filled f shell can have several states, which VASP didn't search, so this one may not be the lowest. We haven't tested this functional against measurements on such crystals."], "values": {"volume_Å3_per_atom": 15.11, "density_g_per_cm3": 7.21, "formation_energy_eV_per_atom": -3.477, "band_gap_eV": 0.0, "magnetic_order": "ferromagnetic", "net_spin_moment_μB_per_formula_unit": 2.0, "largest_atomic_spin_moment_μB": 0.81}, "structure": {"cell": {"a": 3.818, "c": 5.984}, "sites": [["Ce", "2d", "1/3", "2/3", 0.2439], ["O", "1a", 0, 0, 0], ["O", "2d", "1/3", "2/3", 0.6432]], "relaxed_in": "vdW-DF3-opt2", "starting_structure": "a calculated one from the Materials Project", "before_relaxation": {"space_group": "P-3m1", "cell": {"a": 3.871, "c": 5.896}, "sites": [["Ce", "2d", "1/3", "2/3", 0.2387], ["O", "1a", 0, 0, 0], ["O", "2d", "1/3", "2/3", 0.6489]]}}, "notes_on_the_results": {"notes": ["Relaxed Ce₂O₃: space group P-3m1, 5 atoms in the primitive cell, 15.11 Å³ per atom, 7.21 g/cm³", "Neighbours: Ce has 7 O (3 at 2.31, 1 at 2.39 and 3 at 2.64 Å). O1 has 6 Ce at 2.64 Å. O2 has 4 Ce (3 at 2.31 and 1 at 2.39 Å). The shortest Ce–Ce distance is 3.66 Å.", "Formation energy: −3.477 eV per atom, from fcc Ce (space group Fm-3m) and O₂ molecules.", "Magnetism: ferromagnetic, with a net moment of 2.00 μB per formula unit (μ₀M = 0.308 T). The pairs that O bridges at over 140° are Ce–O–Ce at 5.29 Å (180°). The moments within atomic spheres, whose radii are about 0.4 of each atom's shortest bond and so grow with it, are Ce 0.81, O1 −0.03 μB.", "This is the lowest state found from 13 collinear starts. On the structure relaxed from parallel spins, rougher runs with fewer k-points give the states these energies in meV per Ce, by the share of Ce–Ce pairs that are opposed: parallel, 0; none at 3.66 Å, all at 3.78 Å and none at 5.29 Å, +31; all at 3.66 Å, none at 3.78 Å and all at 5.29 Å, +52; 2/3 at 3.66 Å, 1/3 at 3.78 Å and none at 5.29 Å (0.6 μB on Ce), +62. With each relaxed and with the full k-points, the best other state lies 29 meV per Ce higher. The list leaves out further states, from +62 up.", "Band gap (vdW-DF3-opt2): none, so it is a metal. The density of states at the Fermi level, averaged over about 0.1 eV, is 1.92 per eV per atom. Its spin polarisation is 100%, in favour of the majority spin. It is a half-metal: the minority spin has a gap of 3.71 eV, with the Fermi level 3.46 eV above the gap's lower edge."]}, "run_times": {"this_calculation": ["VASP, vdW-DF3-opt2 single point, 18 runs: from 26 s (5 atoms, 75 k-points, spin-polarised, light settings) to 6.0 min (10 atoms, 144 k-points, spin-polarised, light settings) on 16 vCPUs, summing to 34 min.", "The learned potential PET-OMat, finite-difference Hessian to precondition DFT's relaxation, 2 runs: 10 s (5 atoms) and 10 s (10 atoms) on 4 vCPUs (Intel Xeon).", "VASP, vdW-DF3-opt2 relaxation, 2 runs (spin-polarised): 3.3 min (5 atoms, 288 k-points, 4 steps) and 5.4 min (10 atoms, 144 k-points, 3 steps) on 16 vCPUs (AMD EPYC).", "VASP, vdW-DF3-opt2 single point with band energies (5 atoms, 756 k-points, bands at 243 k-points, spin-polarised): 2.9 min on 16 vCPUs (AMD EPYC).", "Together these used 12 vCPU-hours."]}}